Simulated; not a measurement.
{"material": "amorphous Ni₆₇W₁₇Zr₁₆", "nominal_atomic_percent": {"Ni": 67.0, "W": 17.0, "Zr": 16.0}, "how_its_cells_were_made": "The learned potential PET-MAD-S 1.6 cooled 6 melts of about 100 atoms (starting temperature 2000 to 2400 K) at 16 to 19 K/ps, with its pressure corrected to DFT's, to 45% of their starting temperature, and then to 300 K in a few ps. VASP, in r²SCAN at one k-point, without spin, then relaxed each glass's atoms and volume at 0 K. So fast a quench leaves more disorder than a real glass has, and the composition may really crystallise or unmix.", "cell": "Number 3 of 6. One cell's values scatter about the glass's.", "atoms_in_the_cell": {"Ni": 67, "W": 17, "Zr": 16}, "structure": {"method": "A learned potential's quench, relaxed in r²SCAN by VASP.", "cubic_cell_side_angstrom": 10.99, "positions_angstrom": {"Ni": [[10.8, 8.03, 1.38], [1.44, 4.58, 3.62], [10.09, 9.04, 6.06], [7.51, 10.48, 10.37], [9.14, 6.82, 6.43], [6.7, 7.36, 3.01], [10.54, 6.61, 10.41], [2.15, 2.51, 10.28], [3.6, 3.8, 8.84], [0.07, 0.91, 3.78], [1.67, 3.69, 1.44], [3.09, 5.55, 2.11], [2.96, 3.35, 6.57], [4.15, 10.28, 8.52], [7.69, 8.51, 5.58], [1.67, 7.21, 8.9], [6.63, 7.31, 7.36], [9.84, 10.9, 10.99], [6.08, 8.65, 9.49], [9.34, 10.28, 4.16], [1.05, 3.34, 8.23], [3.46, 8.62, 10.15], [4.96, 3.47, 5.24], [10.63, 5.85, 4.34], [6.73, 4.7, 0.57], [8.14, 10.91, 6.3], [3.88, 6.14, 9.57], [10.96, 10.14, 2.18], [9.42, 4.47, 5.81], [8.29, 5.41, 3.24], [6.29, 6.13, 9.48], [5.06, 5.16, 7.28], [4.35, 1.63, 9.66], [0.78, 4.27, 5.98], [3.87, 9.67, 4.08], [1.07, 0.26, 6.0], [2.36, 5.41, 7.48], [8.71, 0.84, 8.64], [4.92, 2.28, 7.36], [7.5, 2.42, 7.29], [3.35, 10.03, 6.31], [8.08, 1.27, 4.01], [8.48, 6.95, 8.93], [2.65, 0.64, 3.17], [2.01, 7.1, 0.48], [10.45, 8.03, 8.24], [6.29, 1.23, 5.63], [3.58, 1.39, 1.1], [4.14, 7.44, 3.19], [9.16, 4.52, 1.16], [8.49, 4.78, 9.88], [9.5, 3.22, 8.28], [4.84, 10.69, 2.23], [6.04, 1.87, 0.34], [1.55, 7.17, 3.22], [9.38, 0.99, 2.11], [3.4, 3.22, 3.16], [5.23, 7.93, 5.27], [0.11, 1.36, 9.49], [2.64, 0.01, 10.39], [2.8, 7.91, 5.35], [1.45, 9.13, 7.27], [6.47, 9.06, 1.23], [9.22, 8.77, 10.32], [7.18, 0.39, 1.74], [8.71, 9.49, 1.69], [5.85, 9.74, 6.8]], "W": [[0.27, 5.69, 1.7], [7.76, 5.05, 7.48], [5.06, 10.54, 10.84], [7.38, 3.42, 4.94], [10.64, 5.46, 8.23], [6.67, 5.95, 5.15], [5.42, 1.85, 3.21], [8.16, 9.22, 8.05], [1.8, 5.04, 10.1], [6.3, 0.47, 8.4], [3.92, 1.07, 5.29], [10.79, 3.74, 10.49], [7.43, 3.04, 2.27], [0.71, 6.95, 6.3], [10.56, 10.59, 7.93], [1.72, 2.37, 4.75], [5.63, 4.87, 3.06]], "Zr": [[8.57, 2.12, 10.76], [2.37, 1.12, 7.96], [9.33, 7.79, 3.64], [6.15, 3.55, 9.24], [9.95, 1.81, 6.16], [2.7, 9.33, 1.69], [0.88, 1.26, 1.14], [10.15, 3.33, 3.37], [0.78, 9.28, 10.18], [3.4, 5.51, 4.94], [4.95, 7.03, 0.75], [4.25, 3.79, 0.64], [1.11, 9.43, 4.39], [6.56, 9.99, 3.99], [8.14, 6.91, 0.69], [4.03, 7.74, 7.64]]}}, "density": {"method": "The volume that VASP's r²SCAN gave after the learned potential's quench.", "known_error": "Against 31 measured amorphous metals it was 3% high on average, and its root-mean-square error in a change was 9%.", "g_per_cm3": 10.7}, "resistivity": {"method": "Calculated by the Kubo–Greenwood formula, in r²SCAN without spin, by our plane-wave PAW DFT code, at 500 eV on a shifted 3×3×3 mesh. The formula's delta function is broadened to a half-width of 0.1 eV at 1/e of its height. The conductivity is averaged over the axes. The structure is VASP's relaxed one, with no thermal motion, so the temperature enters only by the Fermi function. Spin–orbit coupling, localisation beyond the cell, and a real sample's impurities, voids and surfaces are left out.", "known_error": "It narrowly missed our bar on 93 measured amorphous metals with under 40% of Mn, Fe and Co. It was about 10% low on average, and the root-mean-square error of the logarithm was 26% (32% among films), against 53% for one constant. By a split made afterwards, the 71 that are based on transition metals give 21% against 28%, with 83% of clearly different pairs in the right order, where our bar is 85%. All ten that measure over 300 µΩ cm came out at 0.4 to 0.7 of that. Only one of the 93 held nitrogen, and none was a boride or phosphide of an early transition metal.", "cautions": ["Some of these results are doubtful; see the notes after them."], "at_300_k_microohm_cm": 156.0, "at_other_broadenings_microohm_cm": {"0.05 eV": 172.0, "0.2 eV": 151.0, "0.4 eV": 148.0}, "notes_on_the_results": {"cautions": ["In this cell, the program found no broadening at which the conductivity is level at 300 K.", "Among the checked alloys that were calculated at 100 to 200 µΩ cm, one constant did as well as this method (22%), so a small difference from another such alloy may not be real."]}}, "density_of_states": {"method": "Our sums over the same levels, in r²SCAN without spin, by our plane-wave PAW DFT code, each broadened by exp(−x²/s²) with s = 0.15 eV, and counting both spins.", "known_error": "It wasn't checked against measurements. A measured Sommerfeld coefficient is larger than the bare one, by the electrons' coupling to vibrations and spins.", "at_the_fermi_level_per_ev_and_atom": 0.79}, "run_times": ["r²SCAN ground state and Kubo–Greenwood sums in our DFT code (100 atoms): 277 s on 16 vCPUs (AMD EPYC)."]}